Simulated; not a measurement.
{"formula": "NaSbPo2", "space_group": "C2/c", "property": "optical response and colour of a metal", "method": {"name": "r²SCAN+rVV10", "program": "dft", "known_error": "In our tests on 21 metals, its reflectance near 633 nm missed the measured one by 4 percentage points in the median, but by 19 to 28 in copper, TiN and AuAl₂, and in an earlier test by 38 in VN."}, "notes": ["The spectrum is that of independent particles, without local fields or spin–orbit coupling. The free electrons' damping isn't calculated, but taken as 0.1 eV. The transitions between bands are smeared by 0.1 eV, and their lifetimes, which would smooth peaks and dips, are left out.", "A reflectance is a flat surface's at normal incidence, and the colour is that of its mirror reflection in daylight. They and ε are means over polarisations. The film is free-standing and has that mean ε, and the sunlight is AM1.5G. The sphere is far smaller than the wavelength, and a value for a range is a mean over photon energy.", "The remaining notes are on the crystal's structure and ground state.", "Nearly all the compounds of Po from which the hull is built are copies of like elements' compounds, so a missing competing phase is likelier than usual."], "caution": "Some of these results are doubtful; see the notes after them.", "values": {"unscreened_plasma_energy_of_free_electrons_eV": null, "polarisation_of_plasmon_and_onset": "none, as they are those of the mean ε", "lowest_plasmon_eV": null, "interband_onset_eV": null, "reflectance_percent": {"450 nm": 55, "550 nm": 56, "633 nm": 55, "650 nm": 55}, "permittivity_at_633_nm": {"ε1": 9.8, "ε2": 31}, "interband_ε2": {"0.5 eV": 11, "0.75 eV": 9.9, "1 eV": 9.9, "1.25 eV": 13, "1.5 eV": 17, "2 eV": 31, "3 eV": 14, "5 eV": 3.5}, "colour_CIELAB": {"L*": 80, "a*": -1, "b*": 1, "C*": 1}, "sunlight_absorbed_by_an_opaque_piece_percent": 48, "daylight_through_a_10_nm_film_percent": 17, "width_of_hyperbolic_range_eV": 0.0, "absorption_of_a_small_sphere_in_water_um2_per_um3": {"400 to 700 nm": 14, "700 to 1350 nm": 2.6}, "mean_interband_ε2_from_800_to_2500_nm": 12}, "structure": {"cell": {"a": 8.842, "b": 9.338, "c": 7.907, "beta": 123.39}, "sites": [["Na", "4e", 0, 0.1508, 0.25], ["Sb", "4e", 0, 0.5948, 0.25], ["Po", "8f", 0.2485, 0.3956, 0.2338]], "relaxed_in": "r²SCAN+rVV10", "starting_structure": "a guess, made by putting other elements into another crystal's structure, with its cell estimated from like compounds, by learned potentials and a fit to DFT's volumes"}, "ground_state": {"method": "r²SCAN+rVV10", "program": "dft", "energy_above_hull_meV_per_atom": 7, "magnetic_order": "none"}, "notes_on_the_results": {"notes": ["In this method it is a semimetal, whose few free carriers depend on how the Fermi level is smeared. Their plasma energy comes out about 0.3 eV (0.5 at 8° from a, 0.2 along b and 0.1 nearly perpendicular to the ab plane), which is too rough to count as a value, and the plasmon gets none either.", "Up to 8 eV, the mean ε₂ of the transitions between bands has local peaks of 31 at 1.9 eV and 5.7 at 5.9 eV. It is already over 1 at 0.3 eV, the lowest energy that is looked at, so no onset is given.", "At 633 nm, by axis, ε is 5.7 + 19i along b, 8.1 + 30i at 12° from a and 16 + 46i at 45° from c. Depending on the polarisation, the reflectance runs from 48 to 64%, a contrast of 16 points.", "Between 0.5 and 5 eV, a small sphere of it in water absorbs with its most prominent peak at 4.76 eV, where its cross-section for each volume is 130 μm² per μm³ and ε is −3.4 + 1.8i for the polarisation that absorbs most. The sphere's plasmon needs ε₁ near −3.5 and a small ε₂.", "From 4.61 eV to 7.17 eV, ε₁ is negative for one polarisation and positive for another, and that is the widest of several such stretches. But to count as hyperbolic it has to be larger in size than ε₂ in both, and no such range is 0.05 eV wide. Within that stretch it comes nearest at 5.20 eV, where ε is −1.1 + 1.9i nearly perpendicular to the ab plane and 2.6 + 4.6i along b.", "The remaining notes are on the crystal's structure and ground state.", "The ground state's bands, in r²SCAN+rVV10, touch or overlap only slightly, and that functional can close a real gap.", "Spin–orbit coupling takes the ground state's density of states at the Fermi level from 0.02 to 0.04 per eV per atom."]}, "run_times": {"this_property": ["r²SCAN+rVV10 single point with independent-particle optics (8 atoms, 128 k-points, 73 empty bands, k·p interpolation between the k-points): 88 min on 4 vCPUs (Intel Xeon)."]}}